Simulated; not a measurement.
{"material": "amorphous Er₀.₆Si₀.₄O₁.₇ on Si", "family": "amorphous insulators on silicon, germanium and other cubic channels", "design": {"channel": "Si", "host": "Er", "guest": "Si", "share": 0.4, "nitrogen": 0}, "what": "one periodic stack of amorphous Er₀.₆Si₀.₄O₁.₇ and Si(001), with two interfaces", "formula": "Er26O89Si105", "method": "A stack is periodic, with two abrupt interfaces on Si(001), and has no native oxide, interlayer, hydrogen or fixed charge. The insulator has just enough extra anions to take the electrons of the faces' cut bonds. The insulator was melted and quenched between the faces by the learned potential PET-MAD, with every mass set to 25 u, under restraints that keep the channel whole, its back bonds free of anions, the anions apart and the film unpolarised. Then r²SCAN relaxed it for up to about eight steps at one k-point, with the channel's inner planes held, and lined up the two sides by the potentials at their atoms. The insulator's edges are medians over 6 cells of the glass alone, which PET-MAD quenched and r²SCAN relaxed. They are from PBE0 with 1/ε∞ of exact exchange, in one snapshot of PET-MAD's zero-point and 300 K vibrations. The channel's edges are HSE06's at r²SCAN's lattice, with the valence edge raised as spin–orbit coupling raises r²SCAN's. The code is our DFT code, but for the channel's lattice and spin–orbit shift and the glass's ε∞, which are VASP's.", "check_against_measurements": {"summary": "This method failed its check, against internal photoemission from one group on 12 channels and photoemission from seven groups on silicon. Between channels, a change in the insulator's conduction edge over the channel's valence edge was 0.68 eV off (root mean square), where 0.5 was allowed and predicting no change gives 0.70. A change of insulator was 0.69 eV off for electrons, against 0.64, and 0.87 for holes, against 0.92. Without silica, both were about twice as far off as predicting no change. Against internal photoemission, the conduction edges of insulators other than silica lay 0.5 eV too low on silicon, on average, and 0.5 eV too high on germanium. Barriers for holes were 0.7 eV too high on average, and Al₂O₃'s and HfO₂'s on silicon 0.9 to 2.3 eV too high. Nine of the alloy channels weren't compared, SiGe among them. The channel's gap, which the barrier for electrons subtracts, is unchecked, as are the density, the permittivity and the bonds.", "properties": {}}, "known_limit": "Where our DFT code holds a lanthanide's 4f shell in the core, it uses pslibrary's PAW files with an added f projector. That projector was set by agreement with VASP, so a repeat in VASP isn't wholly independent.", "caveats": ["The potential feels no long-range field, and it sets where the ions near the interface end up, and so the interface's dipole. Melting eight pairs again in r²SCAN moved their mean barriers by up to 0.7 eV, and the standard errors leave that out.", "A stack has a gap if r²SCAN gives it over 0.3 eV at its one k-point. The others are averaged in, and the mean is unsound if they are the majority.", "The learned potential treated Er as Y. DFT has Er with its 4f shell in the core, so the edges leave out any 4f levels.", "By our own rule, a cell is partly crystallised if its cations' strongest Bragg peak is over half a perfect crystal's. Glassy ones have 0.15 to 0.4 of it, and some lie between.", "The hybrid's gaps of these glasses can miss those of real films by about 2 eV either way. Silica's is 9.9 eV against a measured 8.9 (Afanas'ev and Stesmans, 2000)."], "this_stack": {"electron_barrier_ev": 3.261, "hole_barrier_ev": 2.472, "r2scan_gap_at_one_k_point_ev": 0.582}, "mean_of_all_stacks": {"electron_barrier_ev": 2.147, "hole_barrier_ev": 3.586, "percent_with_a_gap": 100.0}, "partly_crystallised": false, "strongest_bragg_peak_of_the_cations": 0.237, "mean_atom_of_the_channel_faces": {"bonds_to_insulator_anions": 1.938, "bonds_to_insulator_cations": 0.0, "bonds_along_the_face": 0.0, "share_with_under_four_bonds": 0.062}, "largest_force_left_ev_angstrom": 0.082, "quench_ps": 13.8, "structure_from_learned_potential": {"lattice_angstrom": [[10.88, 0.0, 0.0], [0.0, 10.88, 0.0], [0.0, 0.0, 31.936]], "sites_fractional": [["Si", 0.9886, 0.9761, 0.4261], ["Si", 0.2751, 0.2738, 0.4306], ["Si", 0.9743, 0.481, 0.4305], ["Si", 0.2844, 0.7502, 0.4281], ["Si", 0.49, 0.9751, 0.4275], ["Si", 0.7818, 0.2578, 0.4265], ["Si", 0.4825, 0.4901, 0.4224], ["Si", 0.7605, 0.7754, 0.4264], ["Si", 0.1244, 0.3752, 0.388], ["Si", 0.379, 0.1266, 0.3882], ["Si", 0.132, 0.8626, 0.3877], ["Si", 0.377, 0.6222, 0.378], ["Si", 0.6297, 0.3688, 0.387], ["Si", 0.8883, 0.1235, 0.3822], ["Si", 0.6264, 0.8777, 0.3804], ["Si", 0.8694, 0.6229, 0.3874], ["Si", 0.0065, 0.2539, 0.3409], ["Si", 0.2501, 0.9998, 0.3441], ["Si", 0.0003, 0.7461, 0.3432], ["Si", 0.2437, 0.4973, 0.3407], ["Si", 0.5025, 0.2474, 0.3427], ["Si", 0.7533, 0.0049, 0.3401], ["Si", 0.5025, 0.751, 0.3386], ["Si", 0.7473, 0.4994, 0.3425], ["Si", 0.125, 0.125, 0.2981], ["Si", 0.375, 0.375, 0.2981], ["Si", 0.125, 0.625, 0.2981], ["Si", 0.375, 0.875, 0.2981], ["Si", 0.625, 0.125, 0.2981], ["Si", 0.875, 0.375, 0.2981], ["Si", 0.625, 0.625, 0.2981], ["Si", 0.875, 0.875, 0.2981], ["Si", 0.0, 0.0, 0.2555], ["Si", 0.25, 0.25, 0.2555], ["Si", 0.0, 0.5, 0.2555], ["Si", 0.25, 0.75, 0.2555], ["Si", 0.5, 0.0, 0.2555], ["Si", 0.75, 0.25, 0.2555], ["Si", 0.5, 0.5, 0.2555], ["Si", 0.75, 0.75, 0.2555], ["Si", 0.125, 0.375, 0.2129], ["Si", 0.375, 0.125, 0.2129], ["Si", 0.125, 0.875, 0.2129], ["Si", 0.375, 0.625, 0.2129], ["Si", 0.625, 0.375, 0.2129], ["Si", 0.875, 0.125, 0.2129], ["Si", 0.625, 0.875, 0.2129], ["Si", 0.875, 0.625, 0.2129], ["Si", 0.0, 0.25, 0.1703], ["Si", 0.25, 0.0, 0.1703], ["Si", 0.0, 0.75, 0.1703], ["Si", 0.25, 0.5, 0.1703], ["Si", 0.5, 0.25, 0.1703], ["Si", 0.75, 0.0, 0.1703], ["Si", 0.5, 0.75, 0.1703], ["Si", 0.75, 0.5, 0.1703], ["Si", 0.125, 0.125, 0.1277], ["Si", 0.375, 0.375, 0.1277], ["Si", 0.125, 0.625, 0.1277], ["Si", 0.375, 0.875, 0.1277], ["Si", 0.625, 0.125, 0.1277], ["Si", 0.875, 0.375, 0.1277], ["Si", 0.625, 0.625, 0.1277], ["Si", 0.875, 0.875, 0.1277], ["Si", 0.9941, 0.0059, 0.0848], ["Si", 0.2485, 0.2533, 0.0836], ["Si", 0.999, 0.5008, 0.0861], ["Si", 0.2518, 0.7498, 0.0875], ["Si", 0.5035, 0.9962, 0.0852], ["Si", 0.746, 0.2532, 0.0851], ["Si", 0.5005, 0.4973, 0.0839], ["Si", 0.7499, 0.751, 0.0834], ["Si", 0.1158, 0.3778, 0.0411], ["Si", 0.3852, 0.1302, 0.0444], ["Si", 0.1303, 0.8817, 0.0479], ["Si", 0.3703, 0.623, 0.044], ["Si", 0.6251, 0.3746, 0.0397], ["Si", 0.8669, 0.1307, 0.0412], ["Si", 0.6212, 0.8699, 0.0388], ["Si", 0.8776, 0.6239, 0.0426], ["Si", 0.968, 0.2762, 0.9975], ["Si", 0.2738, 0.986, 0.0058], ["Si", 0.0257, 0.7427, 0.0064], ["Si", 0.2206, 0.528, 0.0007], ["Si", 0.5111, 0.2357, 0.9952], ["Si", 0.721, 0.0246, 0.9985], ["Si", 0.4678, 0.7612, 0.9978], ["Si", 0.7648, 0.4911, 0.9973], ["Er", 0.2707, 0.8093, 0.7689], ["O", 0.9353, 0.4654, 0.5439], ["Er", 0.6428, 0.6751, 0.904], ["O", 0.2676, 0.8697, 0.9038], ["Er", 0.9618, 0.072, 0.6844], ["O", 0.101, 0.5988, 0.8825], ["O", 0.6214, 0.877, 0.8859], ["O", 0.9462, 0.1789, 0.5399], ["O", 0.0326, 0.1225, 0.8222], ["O", 0.288, 0.6851, 0.4731], ["O", 0.3537, 0.9258, 0.7198], ["Er", 0.7807, 0.5372, 0.7754], ["O", 0.6762, 0.2709, 0.567], ["Er", 0.2307, 0.2816, 0.6902], ["O", 0.0839, 0.4245, 0.8218], ["O", 0.0204, 0.5513, 0.4723], ["O", 0.8788, 0.1229, 0.6188], ["O", 0.9558, 0.0327, 0.7496], ["Si", 0.4612, 0.7048, 0.5868], ["O", 0.2738, 0.4812, 0.9566], ["O", 0.4762, 0.7053, 0.9515], ["Si", 0.4617, 0.4382, 0.6236], ["O", 0.9027, 0.4558, 0.8812], ["O", 0.0607, 0.6626, 0.5502], ["Si", 0.8823, 0.8771, 0.9333], ["O", 0.7944, 0.2335, 0.8868], ["Er", 0.8291, 0.8505, 0.7358], ["O", 0.3947, 0.3905, 0.8835], ["O", 0.6232, 0.2118, 0.7699], ["O", 0.4466, 0.385, 0.5749], ["O", 0.5562, 0.2625, 0.8462], ["O", 0.4284, 0.6492, 0.8695], ["O", 0.6572, 0.4248, 0.7274], ["O", 0.756, 0.6683, 0.7239], ["O", 0.9697, 0.8366, 0.9724], ["O", 0.6067, 0.0356, 0.6211], ["O", 0.1967, 0.8732, 0.6573], ["O", 0.2346, 0.221, 0.4751], ["O", 0.3699, 0.3941, 0.4397], ["Er", 0.9404, 0.5702, 0.6077], ["O", 0.1641, 0.703, 0.7198], ["O", 0.5945, 0.3979, 0.6406], ["O", 0.1798, 0.457, 0.5268], ["O", 0.6481, 0.4478, 0.8816], ["Si", 0.4127, 0.6216, 0.8194], ["O", 0.0432, 0.9887, 0.5762], ["O", 0.2006, 0.3485, 0.7506], ["O", 0.6179, 0.1248, 0.9805], ["O", 0.779, 0.9718, 0.6803], ["Si", 0.0002, 0.9956, 0.7962], ["O", 0.4607, 0.7452, 0.7952], ["O", 0.8818, 0.9076, 0.8113], ["O", 0.1762, 0.0851, 0.6949], ["Er", 0.1954, 0.2505, 0.8107], ["O", 0.8682, 0.3844, 0.9852], ["O", 0.0295, 0.283, 0.6789], ["O", 0.1178, 0.3414, 0.8921], ["O", 0.5622, 0.0447, 0.8273], ["Er", 0.2888, 0.287, 0.9255], ["O", 0.4618, 0.1551, 0.5515], ["O", 0.805, 0.2513, 0.7037], ["Si", 0.0523, 0.4611, 0.8702], ["O", 0.8569, 0.4411, 0.6532], ["Si", 0.0572, 0.536, 0.5226], ["Er", 0.4377, 0.9888, 0.5865], ["Er", 0.4957, 0.755, 0.4931], ["Er", 0.8141, 0.3198, 0.5209], ["O", 0.7327, 0.6834, 0.8341], ["O", 0.5457, 0.3504, 0.5045], ["O", 0.864, 0.888, 0.4373], ["Er", 0.9931, 0.154, 0.8926], ["O", 0.1218, 0.9062, 0.7972], ["O", 0.7745, 0.969, 0.9541], ["Si", 0.2756, 0.9822, 0.6809], ["Si", 0.658, 0.2771, 0.7258], ["O", 0.5163, 0.5722, 0.463], ["O", 0.4938, 0.4925, 0.8155], ["O", 0.5544, 0.9802, 0.4738], ["O", 0.4875, 0.5915, 0.6199], ["O", 0.2305, 0.0442, 0.9616], ["O", 0.3905, 0.8613, 0.4373], ["O", 0.026, 0.2086, 0.9585], ["Er", 0.1049, 0.5314, 0.7641], ["Er", 0.6918, 0.2098, 0.6353], ["O", 0.0235, 0.0207, 0.4723], ["O", 0.8729, 0.3715, 0.4478], ["Si", 0.1035, 0.7687, 0.6787], ["Er", 0.7503, 0.9835, 0.4908], ["Er", 0.2809, 0.6723, 0.9129], ["O", 0.3446, 0.4019, 0.6512], ["O", 0.8066, 0.9798, 0.5551], ["Er", 0.3708, 0.4712, 0.5101], ["O", 0.1313, 0.6482, 0.9859], ["O", 0.3714, 0.0429, 0.649], ["Er", 0.1627, 0.8176, 0.582], ["O", 0.833, 0.7528, 0.9125], ["O", 0.4195, 0.0798, 0.9144], ["Si", 0.5239, 0.1737, 0.8055], ["O", 0.0815, 0.6826, 0.6378], ["O", 0.2061, 0.1191, 0.8872], ["O", 0.6477, 0.9133, 0.7523], ["O", 0.3802, 0.1871, 0.7952], ["Er", 0.6238, 0.8535, 0.8155], ["O", 0.3674, 0.8732, 0.9954], ["O", 0.9559, 0.9569, 0.8998], ["O", 0.7031, 0.5681, 0.9615], ["Si", 0.5342, 0.2813, 0.5484], ["Er", 0.6096, 0.0688, 0.8946], ["Si", 0.5196, 0.4039, 0.8568], ["O", 0.9375, 0.45, 0.7326], ["Er", 0.7275, 0.8706, 0.6196], ["Si", 0.9172, 0.0683, 0.5737], ["O", 0.2731, 0.6171, 0.8004], ["Er", 0.9269, 0.739, 0.8473], ["O", 0.3506, 0.7893, 0.6026], ["O", 0.2674, 0.9557, 0.5438], ["O", 0.5813, 0.1913, 0.6932], ["Si", 0.2842, 0.0135, 0.9127], ["Si", 0.782, 0.3709, 0.8656], ["O", 0.5944, 0.7935, 0.661], ["Er", 0.1482, 0.0923, 0.519], ["O", 0.4259, 0.635, 0.5431], ["O", 0.7541, 0.1808, 0.4698], ["O", 0.7792, 0.3793, 0.8163], ["O", 0.9863, 0.8517, 0.6894], ["Er", 0.6693, 0.593, 0.6696], ["O", 0.56, 0.8082, 0.5672], ["O", 0.9564, 0.6409, 0.7907], ["O", 0.698, 0.7744, 0.473], ["Er", 0.5632, 0.9707, 0.6945], ["O", 0.7878, 0.6753, 0.6188], ["Si", 0.9099, 0.3639, 0.693]]}, "structure_after_r2scan": {"lattice_angstrom": [[10.88, 0.0, 0.0], [0.0, 10.88, 0.0], [0.0, 0.0, 31.936]], "sites_fractional": [["Si", 0.9896, 0.9733, 0.4252], ["Si", 0.2753, 0.271, 0.43], ["Si", 0.9752, 0.4782, 0.4295], ["Si", 0.283, 0.7505, 0.4262], ["Si", 0.4892, 0.9747, 0.4256], ["Si", 0.7838, 0.2532, 0.4265], ["Si", 0.4814, 0.4875, 0.4217], ["Si", 0.7601, 0.7777, 0.4256], ["Si", 0.1246, 0.3729, 0.3876], ["Si", 0.3781, 0.1261, 0.3872], ["Si", 0.1297, 0.8603, 0.3862], ["Si", 0.377, 0.6206, 0.3773], ["Si", 0.6302, 0.366, 0.3878], ["Si", 0.89, 0.122, 0.3817], ["Si", 0.6278, 0.8786, 0.3792], ["Si", 0.8694, 0.6219, 0.3875], ["Si", 0.0064, 0.2536, 0.3404], ["Si", 0.2493, 0.9989, 0.3434], ["Si", 0.9987, 0.7444, 0.3424], ["Si", 0.2436, 0.4959, 0.3402], ["Si", 0.5024, 0.2475, 0.3423], ["Si", 0.7545, 0.0051, 0.3395], ["Si", 0.5022, 0.7506, 0.3384], ["Si", 0.7466, 0.498, 0.3426], ["Si", 0.125, 0.125, 0.2981], ["Si", 0.375, 0.375, 0.2981], ["Si", 0.125, 0.625, 0.2981], ["Si", 0.375, 0.875, 0.2981], ["Si", 0.625, 0.125, 0.2981], ["Si", 0.875, 0.375, 0.2981], ["Si", 0.625, 0.625, 0.2981], ["Si", 0.875, 0.875, 0.2981], ["Si", 0.0, 0.0, 0.2555], ["Si", 0.25, 0.25, 0.2555], ["Si", 0.0, 0.5, 0.2555], ["Si", 0.25, 0.75, 0.2555], ["Si", 0.5, 0.0, 0.2555], ["Si", 0.75, 0.25, 0.2555], ["Si", 0.5, 0.5, 0.2555], ["Si", 0.75, 0.75, 0.2555], ["Si", 0.125, 0.375, 0.2129], ["Si", 0.375, 0.125, 0.2129], ["Si", 0.125, 0.875, 0.2129], ["Si", 0.375, 0.625, 0.2129], ["Si", 0.625, 0.375, 0.2129], ["Si", 0.875, 0.125, 0.2129], ["Si", 0.625, 0.875, 0.2129], ["Si", 0.875, 0.625, 0.2129], ["Si", 0.0, 0.25, 0.1703], ["Si", 0.25, 0.0, 0.1703], ["Si", 0.0, 0.75, 0.1703], ["Si", 0.25, 0.5, 0.1703], ["Si", 0.5, 0.25, 0.1703], ["Si", 0.75, 0.0, 0.1703], ["Si", 0.5, 0.75, 0.1703], ["Si", 0.75, 0.5, 0.1703], ["Si", 0.125, 0.125, 0.1277], ["Si", 0.375, 0.375, 0.1277], ["Si", 0.125, 0.625, 0.1277], ["Si", 0.375, 0.875, 0.1277], ["Si", 0.625, 0.125, 0.1277], ["Si", 0.875, 0.375, 0.1277], ["Si", 0.625, 0.625, 0.1277], ["Si", 0.875, 0.875, 0.1277], ["Si", 0.996, 0.0059, 0.0844], ["Si", 0.245, 0.2574, 0.0842], ["Si", 0.999, 0.5014, 0.0855], ["Si", 0.2515, 0.7505, 0.0864], ["Si", 0.5059, 0.9941, 0.0853], ["Si", 0.7508, 0.2479, 0.0837], ["Si", 0.498, 0.5009, 0.084], ["Si", 0.75, 0.7498, 0.0834], ["Si", 0.1172, 0.3811, 0.0397], ["Si", 0.3742, 0.1259, 0.046], ["Si", 0.1299, 0.8832, 0.0459], ["Si", 0.3706, 0.6257, 0.042], ["Si", 0.6359, 0.3906, 0.0405], ["Si", 0.8755, 0.1287, 0.0378], ["Si", 0.6211, 0.8665, 0.0383], ["Si", 0.8799, 0.6269, 0.0416], ["Si", 0.9768, 0.2785, 0.9945], ["Si", 0.2748, 0.983, 0.0033], ["Si", 0.0228, 0.7474, 0.004], ["Si", 0.2186, 0.5349, 0.9992], ["Si", 0.5405, 0.2195, 0.0152], ["Si", 0.7261, 0.0161, 0.9991], ["Si", 0.4692, 0.7613, 0.9955], ["Si", 0.7775, 0.4958, 0.9939], ["Er", 0.2793, 0.8016, 0.7607], ["O", 0.9496, 0.4558, 0.5426], ["Er", 0.6406, 0.6735, 0.902], ["O", 0.2573, 0.8768, 0.9025], ["Er", 0.9652, 0.0718, 0.6814], ["O", 0.1141, 0.6093, 0.8756], ["O", 0.6104, 0.8631, 0.8795], ["O", 0.9645, 0.1659, 0.5381], ["O", 0.0454, 0.1189, 0.8187], ["O", 0.2876, 0.692, 0.4721], ["O", 0.3613, 0.9216, 0.7135], ["Er", 0.7903, 0.5383, 0.7676], ["O", 0.6911, 0.264, 0.5621], ["Er", 0.2311, 0.2801, 0.6827], ["O", 0.1041, 0.4189, 0.8177], ["O", 0.0241, 0.5482, 0.471], ["O", 0.8847, 0.1083, 0.6154], ["O", 0.9602, 0.0343, 0.7458], ["Si", 0.4686, 0.6978, 0.5841], ["O", 0.2706, 0.489, 0.9545], ["O", 0.4835, 0.7072, 0.9487], ["Si", 0.4764, 0.4297, 0.6199], ["O", 0.9085, 0.492, 0.869], ["O", 0.0725, 0.6549, 0.5481], ["Si", 0.8744, 0.8825, 0.9301], ["O", 0.8253, 0.2624, 0.8823], ["Er", 0.8337, 0.8541, 0.7326], ["O", 0.4105, 0.3784, 0.8904], ["O", 0.6298, 0.2149, 0.766], ["O", 0.4625, 0.3775, 0.5709], ["O", 0.5651, 0.2589, 0.8446], ["O", 0.4135, 0.6502, 0.8662], ["O", 0.6658, 0.4246, 0.722], ["O", 0.7739, 0.6706, 0.7168], ["O", 0.9591, 0.8347, 0.9692], ["O", 0.6142, 0.0265, 0.6181], ["O", 0.1988, 0.871, 0.6529], ["O", 0.2384, 0.2128, 0.4741], ["O", 0.3679, 0.3931, 0.4388], ["Er", 0.9459, 0.572, 0.6028], ["O", 0.1605, 0.7025, 0.7155], ["O", 0.6092, 0.388, 0.6362], ["O", 0.1918, 0.45, 0.522], ["O", 0.6542, 0.4561, 0.8769], ["Si", 0.4042, 0.6136, 0.8167], ["O", 0.0524, 0.9727, 0.573], ["O", 0.2023, 0.3424, 0.743], ["O", 0.6223, 0.1264, 0.9864], ["O", 0.7808, 0.9746, 0.6787], ["Si", 0.0187, 0.9934, 0.7907], ["O", 0.4603, 0.7322, 0.7909], ["O", 0.9137, 0.8937, 0.8065], ["O", 0.1816, 0.0858, 0.6887], ["Er", 0.2026, 0.2443, 0.8005], ["O", 0.8733, 0.3838, 0.9818], ["O", 0.0333, 0.2815, 0.6723], ["O", 0.107, 0.3592, 0.8918], ["O", 0.5707, 0.0416, 0.8223], ["Er", 0.2616, 0.3011, 0.9245], ["O", 0.4797, 0.1433, 0.5499], ["O", 0.8104, 0.2512, 0.6972], ["Si", 0.0608, 0.4737, 0.8633], ["O", 0.8667, 0.4497, 0.6496], ["Si", 0.069, 0.5289, 0.5203], ["Er", 0.4467, 0.9782, 0.5833], ["Er", 0.4871, 0.752, 0.4915], ["Er", 0.8384, 0.305, 0.5199], ["O", 0.7332, 0.6844, 0.8243], ["O", 0.5459, 0.336, 0.4994], ["O", 0.8613, 0.8922, 0.4387], ["Er", 0.999, 0.1626, 0.8878], ["O", 0.1502, 0.9221, 0.7856], ["O", 0.7573, 0.963, 0.9517], ["Si", 0.2805, 0.9804, 0.6754], ["Si", 0.6644, 0.2761, 0.7209], ["O", 0.5126, 0.5695, 0.4627], ["O", 0.4783, 0.4804, 0.8168], ["O", 0.5478, 0.9816, 0.4726], ["O", 0.5025, 0.5836, 0.6164], ["O", 0.2374, 0.054, 0.9606], ["O", 0.3927, 0.8584, 0.4335], ["O", 0.0457, 0.2217, 0.955], ["Er", 0.1097, 0.5267, 0.7594], ["Er", 0.6981, 0.1982, 0.6312], ["O", 0.0452, 0.0118, 0.4694], ["O", 0.876, 0.3669, 0.4474], ["Si", 0.1018, 0.7699, 0.6743], ["Er", 0.7378, 0.9768, 0.4907], ["Er", 0.2777, 0.6829, 0.9111], ["O", 0.3564, 0.3931, 0.6461], ["O", 0.8135, 0.9706, 0.5521], ["Er", 0.3836, 0.4611, 0.5093], ["O", 0.1283, 0.6534, 0.9833], ["O", 0.3752, 0.0387, 0.6427], ["Er", 0.1748, 0.8084, 0.579], ["O", 0.8278, 0.7618, 0.9059], ["O", 0.4265, 0.0654, 0.9119], ["Si", 0.5336, 0.1751, 0.8024], ["O", 0.0817, 0.6818, 0.6339], ["O", 0.2101, 0.1301, 0.8868], ["O", 0.6503, 0.9046, 0.7485], ["O", 0.3896, 0.1898, 0.7925], ["Er", 0.6141, 0.8421, 0.81], ["O", 0.3689, 0.8737, 0.9906], ["O", 0.9426, 0.9795, 0.9011], ["O", 0.7142, 0.5698, 0.9574], ["Si", 0.5477, 0.2712, 0.5441], ["Er", 0.6029, 0.0495, 0.889], ["Si", 0.5217, 0.3973, 0.8579], ["O", 0.9441, 0.4439, 0.7288], ["Er", 0.7402, 0.8703, 0.6187], ["Si", 0.9278, 0.0537, 0.5706], ["O", 0.271, 0.6117, 0.7933], ["Er", 0.9201, 0.7229, 0.8424], ["O", 0.3591, 0.7807, 0.6017], ["O", 0.2797, 0.9435, 0.541], ["O", 0.5895, 0.1853, 0.6891], ["Si", 0.2845, 0.0194, 0.9113], ["Si", 0.7925, 0.3904, 0.859], ["O", 0.6058, 0.7909, 0.6574], ["Er", 0.159, 0.0797, 0.517], ["O", 0.4263, 0.6281, 0.5411], ["O", 0.7629, 0.1722, 0.4696], ["O", 0.7794, 0.3878, 0.81], ["O", 0.9853, 0.8557, 0.6839], ["Er", 0.6839, 0.5932, 0.6642], ["O", 0.5626, 0.8025, 0.5626], ["O", 0.9643, 0.6271, 0.7874], ["O", 0.6903, 0.7742, 0.4709], ["Er", 0.5705, 0.9663, 0.6905], ["O", 0.7937, 0.6758, 0.6134], ["Si", 0.9157, 0.3641, 0.6878]]}, "definitions": "The barrier for holes is the channel's valence edge less the insulator's, and that for electrons is the insulator's conduction edge less the channel's. By our own rule, the glass's valence edge passes over one filled level for every 20 anions, which in oxides usually puts it 0.2 to 0.7 eV under the highest, and with nitrogen can put it further. Its conduction edge passes over up to as many empty levels that are spread over fewer than ten atoms.", "run_times": ["r²SCAN and HSE06 on the channel's crystal in our DFT code (8 atoms): 26 s on 16 vCPUs (Intel Xeon).", "melt, quench and vibrations of the glass with PET-MAD, 6 runs (108 atoms): 852 to 1,133 s each on 4 vCPUs (Intel Xeon).", "r²SCAN relaxation of the glass in our DFT code, 6 runs (108 atoms): 168 to 344 s each on 16 vCPUs (AMD EPYC).", "levels of the glass in our DFT code, once with HSE06 and twice with dielectric-dependent PBE0, 6 runs (108 atoms): 267 to 700 s each on 16 vCPUs (AMD EPYC, Intel Xeon).", "melt and quench of the insulator on the channel with PET-MAD, 10 runs (220 atoms): 887 to 1,510 s each on 16 vCPUs (AMD EPYC, Intel Xeon).", "r²SCAN relaxation of the stack in our DFT code, 10 runs (220 atoms): 114 to 367 s each on 16 vCPUs (AMD EPYC, Intel Xeon)."]}